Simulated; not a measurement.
{"formula": "RbH2PO4", "space_group": "P2_1/c", "property": "relaxed structure and formation energy", "method": {"name": "r²SCAN", "program": "dft", "known_error": "On oxides and halides in our tests, it missed measured formation enthalpies by 0.07 eV per atom and volumes by 1% on average. Its competing phases and elements may have used any of our builds. Put on one zero, their energies agreed within 0.13 meV per atom in nine of ten, but about one magnetic run in fifty ended in another state."}, "notes": ["A learned potential took the relaxation's first steps, and DFT finished it. No distortion of lower symmetry was looked for, except any that an order of spins or orbitals brings, so the crystal may be unstable against one.", "The hull is built from a list of measured and predicted phases of these elements, in the same method. Most of those were relaxed by a learned potential and then loosely by DFT, which in a few left the potential's cell as it was.", "The formation energy leaves out zero-point energy, which matters with so much hydrogen.", "A label such as H1 counts that element's sites, in the structure's order.", "The formation energy is relative to bcc Rb, H₂ molecules, black P (measured enthalpies usually start from red P or else from white P, which lies higher) and O₂ molecules.", "The relaxed crystal is itself among the listed phases, one from the Materials Project.", "The gap in r²SCAN is typically 20 to 30% too narrow, by our tests."], "values": {"formation_energy_eV_per_atom": -1.951, "energy_above_hull_meV_per_atom": 9, "cohesive_energy_eV_per_atom": 4.47, "band_gap_eV": 5.99, "gap_is_direct": true, "least_direct_gap_eV": 5.99, "density_g_per_cm3": 2.85, "volume_Å3_per_atom": 13.31, "magnetic_order": "none", "dimensions_of_bonding": 3, "is_polar": false, "nearest_neighbours_Å": {"H–O": 1.02, "P–O": 1.51, "Rb–O": 2.98}, "neighbours": {"Rb": "8 O at 2.98 to 3.31 Å [1 more O at 3.55 Å]", "H1 and H2": "2 O at 1.20 Å (180° apart)", "H3": "1 O at 1.02 Å, facing 1 O at 1.49 Å (O–H···O 173°)", "P": "4 O (1 at 1.51, 2 at 1.55 and 1 at 1.58 Å)", "O1 and O2": "1 H at 1.20 Å, 1 P at 1.55 Å and 2 Rb at 3.01 to 3.03 Å", "O3": "1 H at 1.49 Å (bonded to another atom), 1 P at 1.51 Å and 2 Rb at 2.98 and 3.02 Å", "O4": "1 H at 1.02 Å, 1 P at 1.58 Å and 2 Rb at 2.99 and 3.31 Å"}, "shortest_distances_of_other_pairs_Å": {"Rb–P": 3.63}, "lowest_mixture_of_other_formulas": [{"formula": "Rb3(H3PO4)2(HPO4)(H2PO4)", "space_group": "Cc", "share_of_atoms": 0.667, "formation_energy_eV_per_atom": -1.876, "structure_is_from": "the Materials Project"}, {"formula": "Rb3H3P2O8", "space_group": "C2/m", "share_of_atoms": 0.333, "formation_energy_eV_per_atom": -2.074, "structure_is_from": "OQMD"}], "energy_above_that_mixture_meV_per_atom": -8}, "measured": ["Measured on RbH2PO4 (tetragonal, I-42d): density 2.8 g/cm³ (single crystal, 298 K).", "Measured on RbH2PO4 (I-42d): density 2.858 g/cm³ (298 K).", "Measured on RbH2PO4 (I-42d): formation enthalpy -1569.7 kJ/mol, or -2.0336 eV/atom (298 K).", "Measured on RbH2PO4 (I-42d): formation enthalpy -1562.9 kJ/mol (298 K).", "Measured on RbH2PO4 (I-42d): formation enthalpy -2.0336 eV/atom (298 K).", "Measured: volume 13.69 Å³/atom (diffraction)."], "structure": {"cell": {"a": 7.604, "b": 6.19, "c": 9.521, "beta": 108.13}, "sites": [["Rb", "4e", 0.2694, 0.2351, 0.2905], ["H", "2a", 0, 0, 0], ["H", "2c", 0, 0, 0.5], ["H", "4e", 0.3567, 0.7264, 0.3335], ["P", "4e", 0.2365, 0.7458, 0.0188], ["O", "4e", 0.0821, 0.5923, 0.9289], ["O", "4e", 0.1601, 0.5211, 0.5084], ["O", "4e", 0.3254, 0.6689, 0.1751], ["O", "4e", 0.3943, 0.7439, 0.9439]], "relaxed_in": "r²SCAN", "before_relaxation": {"source": "a calculated one from the Materials Project", "space_group": "P2_1/c", "cell": {"a": 7.668, "b": 6.275, "c": 9.682, "beta": 108.44}, "sites": [["Rb", "4e", 0.2631, 0.2428, 0.2811], ["H", "2a", 0, 0, 0], ["H", "2c", 0, 0, 0.5], ["H", "4e", 0.3642, 0.7364, 0.3367], ["P", "4e", 0.2418, 0.7458, 0.0194], ["O", "4e", 0.0966, 0.5779, 0.9365], ["O", "4e", 0.1547, 0.5269, 0.4946], ["O", "4e", 0.3317, 0.6906, 0.1787], ["O", "4e", 0.4014, 0.7406, 0.9474]]}}, "notes_on_the_results": {"notes": ["Its formula gives only the ratio of its atoms. Judged by their distances, some form H3PO4 and HPO4 groups.", "The crystal lies 9 meV per atom above another structure of this formula, one from the Materials Project in space group Fdd2. That structure has a formation energy of −1.960 eV per atom and 13.3 Å³ per atom, and is listed with 16 atoms in its primitive cell. On its own mesh of k-points, that structure's gap is 6.0 eV in r²SCAN. The Materials Project or the COD lists a sample in that space group.", "No moments survive from a start with parallel spins.", "The band gap is direct, at Γ."]}, "run_times": {"relaxation_and_ground_state": ["The learned potential PET-MAD, first guess at the structure, which DFT may not use (32 atoms): 17 s on 4 vCPUs (AMD EPYC).", "r²SCAN single point, 2 runs (32 atoms): 9 s (24 k-points, spin-polarised) and 11 s (100 k-points) on 16 vCPUs (AMD EPYC).", "r²SCAN relaxation (32 atoms, 24 k-points, 7 steps): 12 s on 16 vCPUs (AMD EPYC).", "r²SCAN single point with band energies (32 atoms, 24 k-points, bands at 64 k-points): 15 s on 16 vCPUs (AMD EPYC).", "r²SCAN single point with band energies (32 atoms, 24 k-points, bands at 5 k-points): 12 s on 4 vCPUs (AMD EPYC).", "Together these used 14 vCPU-minutes."]}}